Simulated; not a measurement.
{"fragment": "BH3", "formula": "BH3", "covered_by": "F*, 12 in the cell, or 11.9 a nm²", "face": "Rh(111)", "about": "Part of a network of reactions for the thermal atomic layer deposition of Rh on itself. The slab was cut from the crystal at rev-vdW-DF2's lattice (a = 3.811 Å), and is 6.6 Å thick, with its lowest 50% of atoms held. In rev-vdW-DF2's tests of this slab with Cl, CO and an adatom, a finer k-mesh than the energies' moved an energy of adsorption by up to 0.01 eV (0.6%), a wider cell (where the site was the same) by 0.04 eV (2.1%), and more held layers by 0.06 eV (3.0%), where the percentages are of those energies' mean size. The clean slab has no moment in rev-vdW-DF2, but r²SCAN+rVV10 has a magnetic state that is 3 meV an atom lower, which isn't used.", "method": "Plane-wave PAW DFT in our DFT code. rev-vdW-DF2 made the structures and vibrations, from starts that learned potentials proposed, and r²SCAN+rVV10, optB88-vdW and RPBE are single points on those structures. optB88-vdW is close kin to rev-vdW-DF2, so their agreement shows little. RPBE has no dispersion, so it binds large fragments too weakly, to the slab and to each other. A star marks what is adsorbed. Energies are electronic, with no zero-point energy unless they say so. PET-MAD ran with D3 dispersion. The slab is Rh64, with its lowest 32 atoms held, in a cell of 1.01 nm² by 22.5 Å, with a dipole correction. Its k-mesh is 2×2 shifted for structures and 3×3 shifted for energies, which are extrapolated from a Gaussian smearing of 0.2 eV. Each energy had a search for lower electronic states. rev-vdW-DF2's also tested for a magnet, and the other methods have spin only where it found one. In a bond or a structure the slab's atoms are marked (s) and the layer's (l), and z is from the slab's highest atom under the layer alone. Atoms count as bonded within 1.22 times the sum of their covalent radii plus 0.1 Å, and hollows of different stacking aren't told apart. Wavenumbers are with the slab held still, so by the reduced mass the stretch of a bond to one of its atoms is too low, by up to about half where that atom is much the lighter. The layer is held still too, so the stretch of a heavy atom's bond to one of its light atoms can be several times too low. The layer's copies are spectators, and whatever the equation names is added to them. Every structure has that same count, which stay whole on the slab but are arranged anew, and its energy is taken against the layer alone, as its own search arranged it, which needn't be the lowest way. What is added can squeeze the spectators into the rest of a small cell, which can cost more than on a wide face at this coverage. Only a metal atom that is added, bare or in a complex, may bond to spectators, and not if one of its ligands is their like. Any other bond to one counts as another species, and so as another step. Whether such a layer would form, or last at a process's temperature, isn't tested here.", "the_layer_alone_in_rev-vdW-DF2": {"copies_by_their_bonds": {"F to 2 Rh": 6, "F to 1 Rh": 4, "F to 3 Rh": 2}}, "known_errors": ["Against 9 binding energies of H, O and small molecules on Ru, Rh and Ir, derived from measurements, the mean absolute error was 0.33 eV (29% of the mean size) in rev-vdW-DF2, 0.49 (43%) in r²SCAN+rVV10, 0.33 (29%) in optB88-vdW and 0.29 (25%) in RPBE. In rev-vdW-DF2, all of them were too strong. RPBE's error is mostly that of NH₃ and two alkanes, which it binds too weakly or not at all. In rev-vdW-DF2, 7 differences between them of over 0.2 eV (0.61 on average) were 25% off, and 100% had the right sign. So rev-vdW-DF2 missed our pass mark (0.2 eV and 25%, with differences under 50% off and 85% right in sign). Trends between faces are barely tested. No measured case had a halogen, a precursor or a large ligand, or was on Mo or a compound.", "That check is of clean faces. Among spectators only two values were checked, water's binding among O on Ru and CO's barrier to burning among O on Rh (with 0.44 of a layer, against the measured 0.5), and the mean absolute error was 0.18 eV (20% of the mean size) in rev-vdW-DF2, 0.33 (37%) in r²SCAN+rVV10, 0.18 (21%) in optB88-vdW and 0.27 (30%) in RPBE. These are too few for a pass.", "A lower arrangement may exist. A fragment that is no step's reactant has seldom had such a start.", "Of 161 random states and tops on covered faces, a search twice as long from another seed found one lower by over 0.1 eV for 29 (18%), by 1.12 eV at most, and only a higher one for 25. It found one for 1 of the 2 that had none.", "In 14 random cases with no spin in the narrower cells, VASP's r²SCAN+rVV10 gave the saddles' heights over their two ends within 0.008 eV of this program's on average (1.0% of their mean size), and 0.04 eV at worst."], "search": "The learned potential PET-MAD relaxed 72 starts, and then 32 changes to the lowest. Some were set aside, as it bonded to a spectator (20 starts); a spectator rose out of contact with the slab (7 starts); it broke up (3 starts). Another learned potential relaxed the lowest again. DFT relaxed 5 of the proposed structures.", "reaction": "BH3(g) → BH3*", "its_energy_eV": {"covered": {"rev-vdW-DF2": -1.1, "r²SCAN+rVV10": -1.42, "optB88-vdW": -0.89, "RPBE": -0.1, "range": "1.32 eV, 150% of their mean size (0.53 eV without RPBE)", "signs": "agree"}, "clean": {"rev-vdW-DF2": -2.69, "r²SCAN+rVV10": -3.05, "optB88-vdW": -2.44, "RPBE": -2.04}}, "rise_from_the_clean_face_eV": {"rev-vdW-DF2": 1.59, "r²SCAN+rVV10": 1.63, "optB88-vdW": 1.55, "RPBE": 1.94, "range": "0.39 eV, 23% of their mean size (0.08 eV without RPBE)", "signs": "agree"}, "in_rev-vdW-DF2": {"bonded": "B to 3 Rh; H to 1 Rh (×2)", "bonded_on_the_clean_face": "B to 3 Rh; H to 1 Rh (×3)", "bonds_to_the_slab_Å": {"B1–Rh(s)": [2.16, 2.17, 2.2], "H2–Rh(s)": [1.69], "H3–Rh(s)": [1.69]}, "own_bonds_Å": {"B1–H2": 1.37, "B1–H3": 1.37, "B1–H4": 1.2}, "bader_charge_e": 0.24, "bader_charges_e": {"B1": 1.12, "H2": -0.23, "H3": -0.23, "H4": -0.41}, "work_function_eV": {"the_layer_alone": 8.14, "with_it": 7.76}, "wavenumbers_cm-1": "299 320 449 466 556 649 708 1302 1339 1688 1717 2534", "to_the_nearest_spectators_Å": ["H2–F(l) 2.44", "H3–F(l) 2.50", "H3–F(l) 2.66"], "structure_Å": "B1 0.00 0.00 1.54; H2 -1.20 0.67 1.64; H3 1.09 0.83 1.63; H4 0.04 -0.53 2.62; Rh(s) -1.31 0.65 -0.05; Rh(s) 0.01 -1.61 0.04; Rh(s) 1.32 0.70 -0.04; F(l) -3.33 1.87 1.64; F(l) 3.24 -0.43 1.62; F(l) 2.64 2.99 1.85"}, "run_times": ["a search for a fragment's layers with the learned potential PET-MAD (88 atoms): 1,709 s on 16 vCPUs (AMD EPYC).", "anneals by molecular dynamics, and relaxations with a learned potential, and not DFT (76 atoms): 104 s on one shared H100.", "relaxations with a learned potential, and not DFT, 2 runs (76 to 80 atoms): 1 to 2 s each on one shared H100.", "rev-vdW-DF2 relaxation of a slab in our DFT code, 9 runs (76 to 80 atoms): 58 to 203 s each on 16 vCPUs (AMD EPYC, Intel Xeon).", "rev-vdW-DF2 single point on a slab in our DFT code, with a search for lower electronic states, 3 runs (76 to 80 atoms): 21 to 345 s each on 16 vCPUs (AMD EPYC).", "a search for a fragment's poses with the learned potential PET-MAD (68 atoms): 117 s on 16 vCPUs (AMD EPYC).", "a search for a fragment's poses among spectators with the learned potential PET-MAD (80 atoms): 554 s on 16 vCPUs (AMD EPYC).", "r²SCAN+rVV10 single point on a slab in our DFT code, with a search for lower electronic states, 2 runs (76 to 80 atoms): 120 to 133 s each on 16 vCPUs (AMD EPYC).", "optB88-vdW single point on a slab in our DFT code, with a search for lower electronic states, 2 runs (76 to 80 atoms): 36 to 132 s each on 16 vCPUs (AMD EPYC, Intel Xeon).", "RPBE single point on a slab in our DFT code, with a search for lower electronic states, 2 runs (76 to 80 atoms): 35 to 84 s each on 16 vCPUs (AMD EPYC, Intel Xeon).", "rev-vdW-DF2 force constants of an adsorbate by finite differences in our DFT code (80 atoms): 339 s on 16 vCPUs (AMD EPYC)."]}